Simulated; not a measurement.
{"formula": "In4Sn2Bi", "space_group": "R-3m", "property": "Mössbauer parameters", "of": {"nucleus": "119Sn"}, "method": {"name": "r²SCAN", "program": "dft", "known_error": "In our tests its isomer shifts missed 27 measured ones by 0.12 mm/s on average, and its splittings were typically a quarter off, and too large for tin(II)."}, "notes": ["The parameters are for atoms at rest. Velocities are for the γ ray of 23.87 keV. The splitting has the sign of eQVzz, for the excited level's tabulated quadrupole moment Q of −132 mb (Stone, IAEA, INDC(NDS)-0833, 2021).", "The isomer shift is against CaSnO₃ or SnO₂, from the density at the nucleus by a straight line that is fitted to the measured shifts of 27 sites. How well it ranks similar crystals hasn't been tested.", "Spin–orbit coupling is left out, which can move the gradients at and beside In, Sn and Bi. In our tests it moved some heavy elements' by next to nothing, and Bi's in Bi₂Se₃ by over half.", "The remaining notes are on the crystal's structure and ground state.", "r²SCAN puts grey tin, the reference for Sn, about 0.1 eV per atom too far below white tin, the metal (against the real difference in Mehl et al., arXiv:2010.07168). So a metal's formation energy can be about 0.1 eV too high for each Sn atom, as our fit to measured intermetallics also finds, with a wide scatter. That changes its energy above the hull only where elemental Sn is a competing phase."], "structure": {"cell": {"a": 3.392, "c": 58.271}, "sites": [["In", "6c", 0, 0, 0.1439], ["In", "6c", 0, 0, 0.2832], ["Sn", "6c", 0, 0, 0.4308], ["Bi", "3a", 0, 0, 0]], "relaxed_in": "r²SCAN", "starting_structure": "a calculated one from the Alexandria database"}, "values": {"sites": {"Sn": {"isomer_shift_mm_per_s": 2.94, "quadrupole_splitting_mm_per_s": 0.05, "Vzz_1e21_V_per_m2": -0.6, "asymmetry": 0, "Vzz_axis": "along c"}}}, "ground_state": {"method": "r²SCAN", "program": "dft", "energy_above_hull_meV_per_atom": 132, "magnetic_order": "none"}, "notes_on_the_results": {"notes": ["At Sn, a coarser mesh of k-points changes the quadrupole splitting by 0.01 mm/s.", "By Löwdin's projections, Sn's valence shell holds 1.65 s and 2.24 p electrons, of which the p orbital along the axis of Vzz holds 0.76 electrons, and the two across it 0.74 each on average. These counts move charge from anions to cations, so they compare only between sites with like neighbours, and to about 0.03 electron. In our tests an imbalance of under 0.2 electron followed the gradient poorly. In a few test crystals an s electron was worth about +3.6 mm/s of shift, and a p electron −0.4."]}, "run_times": {"this_property": ["r²SCAN single point with electric field gradients, 2 runs (7 atoms): 8 s (1,323 k-points) and 15 s (2,700 k-points) on 16 vCPUs (AMD EPYC).", "r²SCAN single point (7 atoms, 529 k-points): 20 s on 4 vCPUs (AMD EPYC).", "Together these used 7.5 vCPU-minutes."]}}